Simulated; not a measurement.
{"title": "The residual resistivity of NiAl (CsCl type) with H between the sites, 11.8 for each 100 of all its sites", "composition, at.%": {"Ni": 44.7, "Al": 44.7, "H": 10.5}, "the perfect crystal": "NiAl (CsCl type), Pm-3m (221)", "series": ["The residual resistivity of NiAl (CsCl type) with H between the sites", "The residual resistivity of NiAl (CsCl type) with defects, about 12 for each 100 of all the crystal's sites", "The residual resistivity of conductors with H between the sites, about 12 for each 100 of all the crystal's sites"], "method": "The Kubo–Greenwood formula, summed by our own script on the levels and velocities of plane-wave PAW DFT in VASP 6.6.1, in r²SCAN, PBEsol and LDA, all on structures that PBEsol relaxed at 400 eV on 2×2×2 k-points. Each method has one self-consistent run on each cell, on 8 other inequivalent k-points, at 400 eV, with a Gaussian smearing of 0.1 eV and the PBE PAW datasets H, Al and Ni. These cells have no spin, since PBEsol, begun with parallel moments, had kept none over 0.15 μB by the end of its relaxation, though its iterations can lose weak ones. A periodic cell conducts perfectly by itself, so each one's conductivity, as a mean over directions, was summed with an added scattering rate η of 0.1 to 0.5 eV (a Lorentzian's half width), and fitted to 1/(ρ + aη) + cη. The result is the cells' mean ρ, and the extrapolation is our own. The atoms are at rest, so it leaves out phonons, as well as grain boundaries, surfaces, spin–orbit coupling and localisation beyond the cell.", "structures found by": "Three supercells of different shapes each had 106 Ni and 106 Al sites. In each, 25 H atoms were put at random, but at least 2.1 Å apart, on images of one place. That place is the lowest that the learned potential PET-MAD found for a lone one, by relaxing it from 4 holes and points between neighbours. Each cell was shaken and relaxed on PET-MAD, and PBEsol then relaxed its atoms and its cell. The disorder is frozen in, and wasn't annealed. We didn't calculate whether the crystal would hold so much, or would hold it in this form, so a real film may instead have other defects, clusters or a second phase.", "our tests": "We compared about 680 of our results with about 3 defects for each 100 sites, in PBEsol, with the dilute limit by another method and program, which they needn't match exactly. In hosts with ample carriers, about 530 defects with no spin gave a median of 0.99 times that limit, with four fifths between 0.78 and 1.22 times, and all between 0.3 and 2.5. Another 70 weak scatterers, whose limit is under 5 µΩ·cm, gave 0.8 to 2.3 times, and 34 that were run with spin 0.2 to 1.9. In semimetals and other hosts with few carriers, 46 gave 0.1 to 3.3 times. That leaves out the cases that we call unresolved and ten whose guests lay in another place, and no larger amount was compared. The functionals share these errors, so their spread is no bound on them.", "lab check": "This method narrowly passed its lab check on crystals. r²SCAN (or PBEsol, for three with moments) was off by a factor of 1.32 on average, where our limit for passing is 1.35, against the measured residual resistivities of 21 crystals with 2 to 26% of vacancies or solutes. It gave 0.6 to 1.3 times the measured value, but 3.5 times for one nitride whose perfect crystal is unstable. It put in the right order all ten pairs that differ only in amount, and whose measured values differ by over 20%. None had interstitials or exchanged atoms, and none was of NiAl, TiN, Ru, Mo, Rh or Ir.", "results": {"r²SCAN": {"the residual resistivity, in µΩ·cm": 15.7, "the same from each cell alone, µΩ·cm": [13.8, 17.2, 16.1], "the same from η of 0.2 to 0.6 eV, µΩ·cm": 17.3, "the same for the perfect crystal, which should give zero, µΩ·cm": 0.3, "states at the Fermi level, per eV and atom": 0.3, "the perfect crystal's states there": 0.38}, "PBEsol": {"the residual resistivity, in µΩ·cm": 15.3, "the same from each cell alone, µΩ·cm": [13.5, 16.8, 15.5], "the same from η of 0.2 to 0.6 eV, µΩ·cm": 16.7, "the same for the perfect crystal, which should give zero, µΩ·cm": 0.3, "states at the Fermi level, per eV and atom": 0.31, "the perfect crystal's states there": 0.39}, "LDA": {"the residual resistivity, in µΩ·cm": 15.0, "the same from each cell alone, µΩ·cm": [13.2, 16.5, 15.3], "the same from η of 0.2 to 0.6 eV, µΩ·cm": 16.4, "the same for the perfect crystal, which should give zero, µΩ·cm": 0.3, "states at the Fermi level, per eV and atom": 0.31, "the perfect crystal's states there": 0.39}}, "the methods' range, as % of their mean": 5, "the resistivity over the number of defects for each 100 of all the sites, µΩ·cm": {"r²SCAN": 1.3, "PBEsol": 1.3, "LDA": 1.3}, "the relaxed cells, in PBEsol": {"density, g/cm³": 5.9, "the perfect crystal's density, g/cm³": 6.1, "swelling over the perfect crystal with as many sites, % by volume (unsure by 0.5 points or more)": 3.7, "a guest's mean number of host atoms within 1.25 times its distance from the second nearest": {"Ni": 2.0, "Al": 0.1}, "the largest principal strain of any cell against the perfect crystal, at equal volumes, % (unsure by up to 2 points)": 0.5, "rms move of the atoms from their sites, Å": 0.08, "shortest and typical distance from an atom of the first element to the nearest of the second, Å": {"H–H": [2.47, 3.4], "H–Al": [1.93, 2.04], "H–Ni": [1.52, 1.59], "Al–Al": [2.77, 2.84], "Al–Ni": [2.4, 2.43], "Ni–Ni": [2.64, 2.77]}}, "the first cell": {"vectors, Å": [[0.0, -11.586, 5.785], [2.895, -5.786, -11.557], [14.482, 2.895, 2.89]], "atoms, Å": [["H", 10.13, -2.92, -2.93], ["H", 1.46, -11.46, -0.13], ["H", 10.13, -11.57, -0.02], ["H", 10.13, -5.82, 0.02], ["H", 13.04, -5.94, 5.8], ["H", 8.77, -11.44, 4.33], ["H", 8.64, -8.8, 4.35], ["H", 4.36, -14.49, -5.61], ["H", 13.03, -5.78, -2.87], ["H", 14.53, -2.9, -4.35], ["H", 13.15, -8.69, -5.81], ["H", 1.46, -8.78, 0.03], ["H", 8.68, -5.78, -7.23], ["H", 11.61, -2.89, 1.44], ["H", 10.03, -8.68, -5.79], ["H", 15.94, -8.71, 0.13], ["H", 11.49, -0.03, -1.45], ["H", 8.67, -14.5, -4.32], ["H", 8.63, -10.13, -2.87], ["H", 5.77, -2.92, -1.42], ["H", 1.46, -2.92, -2.88], ["H", 11.6, -11.6, -4.31], ["H", 7.22, -8.7, -8.67], ["H", 4.35, -14.48, -3.04], ["H", 13.05, -8.55, 5.79], ["Al", 4.32, -10.14, -7.21], ["Al", 4.34, -16.01, -4.32], ["Al", 4.37, -12.96, -4.34], ["Al", 4.38, -13.04, -1.42], ["Al", 4.35, -10.11, -4.33], ["Al", 4.39, -10.09, -1.46], ["Al", 4.37, -10.13, 1.49], ["Al", 4.34, -10.16, 4.31], ["Al", 4.32, -7.22, -7.22], ["Al", 4.34, -7.22, -4.33], ["Al", 4.36, -7.22, -1.46], ["Al", 4.34, -7.22, 1.48], ["Al", 4.34, -7.2, 4.32], ["Al", 4.33, -4.37, -7.21], ["Al", 4.34, -4.38, -4.37], ["Al", 4.33, -4.39, -1.42], ["Al", 4.31, -4.38, 1.43], ["Al", 7.21, -10.17, -7.2], ["Al", 4.36, -13.02, 1.43], ["Al", 4.33, -1.43, -1.42], ["Al", 4.3, -1.43, 1.42], ["Al", 7.22, -15.96, -4.35], ["Al", 7.23, -12.98, -4.35], ["Al", 7.21, -13.04, -1.4], ["Al", 7.18, -10.14, -4.35], ["Al", 7.19, -10.09, -1.42], ["Al", 7.18, -10.11, 1.45], ["Al", 7.17, -10.16, 4.31], ["Al", 7.18, -7.23, -7.22], ["Al", 7.18, -7.22, -4.32], ["Al", 7.19, -7.23, -1.44], ["Al", 7.2, -7.24, 1.46], ["Al", 7.21, -7.2, 4.31], ["Al", 10.12, -13.02, -4.32], ["Al", 7.2, -4.35, -7.19], ["Al", 7.21, -4.37, -4.35], ["Al", 7.22, -4.37, -1.43], ["Al", 7.25, -4.35, 1.47], ["Al", 7.23, -4.38, 4.3], ["Al", 7.2, -13.03, 1.42], ["Al", 7.22, -1.44, -1.42], ["Al", 7.27, -1.45, 1.44], ["Al", 10.16, -7.22, -7.24], ["Al", 10.13, -4.36, -10.1], ["Al", 10.14, -13.08, -1.42], ["Al", 10.11, -10.14, -4.31], ["Al", 10.14, -10.08, -1.43], ["Al", 10.14, -10.09, 1.42], ["Al", 10.18, -10.09, 4.32], ["Al", 10.14, -7.22, -4.3], ["Al", 10.13, -7.27, -1.44], ["Al", 10.15, -7.25, 1.46], ["Al", 10.15, -7.22, 4.3], ["Al", 13.04, -13.05, -4.27], ["Al", 10.18, -4.33, -7.19], ["Al", 10.14, -4.35, -4.36], ["Al", 10.08, -4.35, -1.44], ["Al", 10.1, -4.33, 1.46], ["Al", 10.15, -4.37, 4.29], ["Al", 10.11, -1.48, -4.38], ["Al", 10.1, -1.48, -1.45], ["Al", 10.11, -1.46, 1.48], ["Al", 13.04, -7.18, -7.23], ["Al", 10.15, 1.46, 1.52], ["Al", 13.05, -13.06, -1.45], ["Al", 13.08, -10.12, -4.27], ["Al", 13.06, -10.11, -1.45], ["Al", 13.04, -10.15, 1.45], ["Al", 13.04, -10.14, 4.31], ["Al", 13.06, -7.22, -4.33], ["Al", 13.03, -7.26, -1.44], ["Al", 13.0, -7.23, 1.43], ["Al", 12.99, -7.23, 4.29], ["Al", 13.03, -7.26, 7.3], ["Al", 13.02, -4.36, -7.23], ["Al", 13.03, -4.36, -4.39], ["Al", 13.08, -4.34, -1.41], ["Al", 13.07, -4.33, 1.44], ["Al", 13.07, -4.34, 4.32], ["Al", 15.95, -10.11, -4.29], ["Al", 13.07, -1.44, -4.34], ["Al", 13.06, -1.45, -1.44], ["Al", 13.07, -1.45, 1.47], ["Al", 13.09, -1.42, 4.33], ["Al", 13.04, 1.45, 1.5], ["Al", 15.96, -4.37, -7.23], ["Al", 15.93, -13.05, -1.44], ["Al", 15.89, -10.11, -1.46], ["Al", 15.92, -10.2, 1.47], ["Al", 1.48, -13.05, 1.43], ["Al", 15.98, -7.22, -4.32], ["Al", 15.96, -7.22, -1.46], ["Al", 1.46, -10.07, -1.5], ["Al", 1.5, -10.14, 1.5], ["Al", 1.48, -10.15, 4.35], ["Al", 15.98, -4.36, -4.36], ["Al", 15.97, -4.34, -1.41], ["Al", 1.47, -7.22, -1.47], ["Al", 1.46, -7.21, 1.46], ["Al", 4.36, -12.99, -7.22], ["Al", 15.96, -1.44, -4.33], ["Al", 1.48, -4.35, -4.35], ["Al", 1.47, -4.37, -1.42], ["Al", 1.44, -4.37, 1.42], ["Al", 1.47, -1.45, -1.42], ["Al", 4.33, -7.23, -10.12], ["Ni", 0.0, -5.8, 2.89], ["Ni", 0.01, 0.0, 0.0], ["Ni", 2.78, -14.47, -5.76], ["Ni", 2.76, -14.46, -2.93], ["Ni", 2.9, -11.58, -5.74], ["Ni", 3.05, -11.59, -2.85], ["Ni", 3.04, -11.54, -0.03], ["Ni", 2.9, -11.62, 2.88], ["Ni", 2.92, -8.69, -8.68], ["Ni", 2.93, -8.67, -5.76], ["Ni", 2.9, -8.68, -2.89], ["Ni", 3.04, -8.69, 0.02], ["Ni", 2.9, -8.66, 2.92], ["Ni", 2.89, -5.78, -8.66], ["Ni", 2.87, -5.8, -5.79], ["Ni", 2.89, -5.77, -2.89], ["Ni", 2.9, -5.84, 0.0], ["Ni", 2.88, -5.76, 2.9], ["Ni", 2.92, -2.89, -5.78], ["Ni", 3.06, -2.91, -2.89], ["Ni", 2.9, -2.9, 0.0], ["Ni", 2.87, 0.01, -0.01], ["Ni", 5.93, -14.47, -5.78], ["Ni", 5.93, -14.48, -2.9], ["Ni", 5.76, -11.58, -5.79], ["Ni", 5.8, -11.57, -2.87], ["Ni", 5.78, -11.56, 0.01], ["Ni", 5.78, -11.62, 2.93], ["Ni", 5.63, -8.69, -8.68], ["Ni", 5.76, -8.68, -5.79], ["Ni", 5.79, -8.68, -2.89], ["Ni", 5.77, -8.66, 0.03], ["Ni", 5.76, -8.66, 2.91], ["Ni", 5.8, -8.67, 5.64], ["Ni", 5.79, -5.8, -8.64], ["Ni", 5.78, -5.8, -5.78], ["Ni", 5.78, -5.77, -2.88], ["Ni", 5.77, -5.79, 0.01], ["Ni", 5.76, -5.76, 2.88], ["Ni", 5.76, -2.91, -5.79], ["Ni", 5.77, -2.91, -3.02], ["Ni", 5.78, -2.91, 0.17], ["Ni", 5.92, -2.89, 2.91], ["Ni", 5.79, -0.01, 0.0], ["Ni", 8.67, -14.52, -2.73], ["Ni", 8.71, -11.56, -5.75], ["Ni", 8.67, -11.72, -2.83], ["Ni", 8.53, -11.54, -0.02], ["Ni", 8.71, -11.56, 2.74], ["Ni", 8.48, -8.67, -5.79], ["Ni", 8.65, -8.55, -2.9], ["Ni", 8.67, -8.67, -0.01], ["Ni", 8.68, -8.69, 2.77], ["Ni", 8.66, -8.7, 5.94], ["Ni", 8.65, -5.79, -8.81], ["Ni", 8.69, -5.82, -5.65], ["Ni", 8.68, -5.79, -2.88], ["Ni", 8.54, -5.82, 0.02], ["Ni", 8.7, -5.83, 2.87], ["Ni", 8.68, -2.92, -5.77], ["Ni", 8.51, -2.89, -2.9], ["Ni", 8.69, -2.89, -0.01], ["Ni", 8.7, -2.89, 2.93], ["Ni", 8.75, 0.03, 0.12], ["Ni", 11.56, -14.48, -2.89], ["Ni", 11.59, -11.56, -5.91], ["Ni", 11.58, -11.57, -2.71], ["Ni", 11.73, -11.59, 0.0], ["Ni", 11.54, -11.61, 2.74], ["Ni", 11.59, -8.72, -5.77], ["Ni", 11.6, -8.69, -2.93], ["Ni", 11.59, -8.68, 0.01], ["Ni", 11.6, -8.7, 2.89], ["Ni", 11.47, -8.68, 5.8], ["Ni", 11.56, -5.78, -8.66], ["Ni", 11.58, -5.83, -5.78], ["Ni", 11.44, -5.76, -2.84], ["Ni", 11.72, -5.76, -0.01], ["Ni", 11.6, -5.76, 2.85], ["Ni", 11.45, -5.8, 5.8], ["Ni", 11.61, -2.89, -5.76], ["Ni", 11.75, -2.91, -2.89], ["Ni", 11.56, -2.9, -0.15], ["Ni", 11.58, -2.87, 3.03], ["Ni", 11.58, 0.01, 0.15], ["Ni", 11.61, -0.02, 2.9], ["Ni", 14.51, -14.51, -2.87], ["Ni", 14.48, -11.58, -2.88], ["Ni", 14.49, -11.59, 0.0], ["Ni", 14.49, -11.6, 2.92], ["Ni", 14.7, -8.68, -5.78], ["Ni", 14.5, -8.63, -2.89], ["Ni", 14.36, -8.68, 0.04], ["Ni", 14.36, -8.65, 2.88], ["Ni", 14.63, -8.71, 5.76], ["Ni", 14.5, -5.79, -5.78], ["Ni", 14.63, -5.76, -2.9], ["Ni", 14.5, -5.81, -0.01], ["Ni", 14.36, -5.81, 2.89], ["Ni", 14.63, -5.81, 5.81], ["Ni", 14.5, -2.92, -5.93], ["Ni", 14.51, -2.93, -2.76], ["Ni", 14.51, -2.87, 0.02], ["Ni", 14.51, -2.92, 2.86], ["Ni", 14.34, 0.04, 0.01], ["Ni", 14.53, 0.0, 2.87]]}, "run_times": ["relaxations with the learned potential PET-MAD, and not DFT, 5 runs (55 to 237 atoms): 25 to 49 s each on 4 vCPUs (AMD EPYC).", "PBEsol test for moments, in VASP, 4 runs (212 to 237 atoms): 1,815 to 2,777 s each on 32 vCPUs (AMD EPYC).", "PBEsol relaxation, in VASP, 7 runs (212 to 237 atoms): 535 to 6,336 s each on 32 vCPUs (AMD EPYC, Intel Xeon).", "r²SCAN single point with optical matrix elements, in VASP, 6 runs (212 to 237 atoms): 2,853 to 4,373 s each on 32 vCPUs (AMD EPYC, Intel Xeon).", "PBEsol single point with optical matrix elements, in VASP, 6 runs (212 to 237 atoms): 1,171 to 1,883 s each on 32 vCPUs (AMD EPYC, Intel Xeon).", "LDA single point with optical matrix elements, in VASP, 6 runs (212 to 237 atoms): 1,559 to 3,003 s each on 32 vCPUs (AMD EPYC, Intel Xeon)."]}